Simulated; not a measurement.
{"material": "amorphous SiO₂/largely crystalline HfO₂ with an oxide layer of 75% Ga and 25% Sn", "family": "dipole layers between amorphous silica and largely crystalline hafnia", "design": {"dopant": "Ga", "codopant": "Sn", "share": 25}, "added_cations_1e14_per_cm2": {"Ga": 5.44, "Sn": 1.81}, "method": "Learned potentials made this structure. NEP89 quenched the two films, and PET-MAD relaxed them, and then, with every mass set to 25 u, melted the middle of the stack at 5000 K, held it at 3200 K for 4.5 ps, cooled it to 1400 K in 9 ps and then to 100 K, and relaxed it. r²SCAN at 500 eV (PAW, Γ point, dipole correction) then relaxed it for up to 12 steps, towards 0.12 eV/Å. Atoms tagged 0 stayed where the potentials put them, and those tagged 2 moved as one body. The undoped stacks' and crystalline oxides' values were calculated beforehand in the DFT code, with the same PAW files. A threshold shift is the vacuum step of a blank, which is the same stack with a layer of HfO₂, less this stack's.", "check_against_measurements": "This method missed its check: for six elements, differences between mean shifts were 0.32 V off, where 0.25 was allowed and predicting no change gives 0.44. That supports a large change's direction, and not its size. The other quantities are unchecked. No measured shift was compared for Ga. No measured shift was compared for Sn.", "limits": "There is no silicon channel, gate metal or fixed charge, and the layer was put at the interface by hand. The potentials have no explicit long-range electrostatics. PET-MAD's energies favour large dipoles more than r²SCAN's do, so it probably exaggerates differences between layers. The slab's free faces can set its gap. The melt's height is fixed by an assumed volume for each oxide, which the added thickness mostly repeats.", "note": "This is one small glass. Its step scatters from glass to glass by 0.6 to 1.2 V, depending on the layer, so only the mean of many is a prediction. A state's shares are as the DFT code divides it among the atoms, and another division would give other shares.", "zero_of_the_shifts": "The blank only adds HfO₂ to HfO₂, which should shift nothing, yet its vacuum step lies 0.26 ± 0.05 V from that of the stack with no layer, for an unknown cause. So the zero of these shifts is unsure by about that much, and those from the blank were mostly more negative than the measured ones.", "threshold_shift_of_all_cells_V": {"mean": 0.078, "standard_error": 0.067, "cells": 119, "mean_from_the_stack_with_no_layer": 0.344}, "r2SCAN": {"vacuum_step_hafnia_less_silica_eV": -2.231, "slab_gap_eV": 3.578, "highest_filled_state_shares": {"Si": 0.0, "O": 0.95, "Hf": 0.02, "Ga": 0.03, "Sn": 0.0}, "lowest_empty_state_shares": {"Si": 0.01, "O": 0.57, "Hf": 0.12, "Ga": 0.07, "Sn": 0.23}, "threshold_shift_V": 0.453, "largest_force_left_eV_per_angstrom": 0.098, "dopants": {"Ga": {"effective_coordination_number": 4.17, "oxygen_bond_angstrom": 1.864, "share_of_its_oxygens_on_Si": 0.05, "share_of_its_oxygens_on_Hf": 0.86}, "Sn": {"effective_coordination_number": 4.56, "oxygen_bond_angstrom": 1.995, "share_of_its_oxygens_on_Si": 0.11, "share_of_its_oxygens_on_Hf": 1.0}}, "Si_O_Si_bridges": 46, "oxygens_on_one_Si": 4, "O_O_bonds": 0}, "structure_from_the_learned_potentials": {"cell_angstrom": [10.5, 10.5, 29.0], "elements": "Si O O Si O O O O O O O O O O Si O O O O Si O Si O Si O O O Si O O Si O Si Si O O O O O Si O O Si Si Si Si Si O O O O O O Si Si O O O Si Si Si Si O O O O O O Si Si O O O O O Hf O O Hf Hf O O O Hf Hf O Hf O Hf O O Hf O O O O O O O O O O Hf Hf O Hf O Hf Hf Hf O O Hf O O O O O O O O Hf O O O O O O Hf O O Hf O Hf Hf O Hf O Hf Hf Hf O O O O O O O Ga O Sn O Ga O Ga O O O Ga O O O Ga Ga Sn", "tags": "011000001100101101111111010100100110011011101011111001101100001100000110122221121212221222111222221221211121111121112211121121211222111122212122111111111111111111111", "positions_angstrom": [[5.218, 5.362, 8.088], [1.169, 6.087, 11.865], [7.938, 3.816, 9.387], [4.324, 3.213, 6.199], [1.137, 1.319, 6.015], [6.629, 0.207, 6.217], [0.399, 10.289, 8.169], [4.559, 6.758, 7.529], [2.113, 4.316, 10.236], [2.438, 1.196, 12.69], [2.836, 3.386, 5.557], [2.194, 7.564, 6.745], [0.78, 8.034, 10.022], [7.838, 1.337, 8.334], [1.411, 3.102, 9.427], [9.652, 5.836, 10.142], [4.456, 1.588, 6.328], [9.052, 9.269, 9.894], [6.051, 6.807, 11.842], [9.309, 1.352, 12.264], [5.293, 5.468, 9.676], [4.466, 9.752, 9.519], [3.684, 0.066, 10.648], [5.546, 2.671, 11.712], [0.028, 6.51, 5.596], [9.671, 10.269, 12.28], [10.154, 7.907, 7.75], [0.081, 6.879, 10.982], [5.563, 3.87, 5.323], [4.366, 4.037, 7.622], [1.439, 2.317, 13.329], [4.326, 9.26, 6.376], [7.028, 4.199, 6.025], [9.333, 4.623, 9.133], [9.561, 7.675, 11.954], [3.38, 8.829, 8.741], [7.637, 2.713, 6.233], [5.492, 8.826, 10.331], [4.01, 2.621, 11.199], [1.472, 2.885, 6.293], [3.73, 5.569, 11.857], [7.337, 9.104, 12.07], [5.863, 8.418, 11.868], [0.607, 7.782, 6.427], [2.264, 4.895, 11.758], [0.201, 0.11, 6.548], [8.866, 9.074, 11.531], [5.989, 4.218, 11.881], [0.065, 2.319, 12.509], [8.338, 1.649, 13.502], [5.674, 1.981, 13.157], [1.792, 2.91, 7.885], [9.182, 0.542, 6.236], [5.254, 5.53, 11.295], [7.745, 2.212, 9.7], [9.522, 5.233, 7.646], [6.333, 2.007, 10.459], [1.749, 1.732, 10.196], [10.381, 8.952, 8.982], [7.81, 1.194, 6.733], [5.103, 0.162, 6.769], [3.623, 8.076, 7.315], [10.347, 3.403, 9.394], [8.8, 1.664, 10.777], [5.194, 0.178, 8.377], [0.514, 9.245, 5.712], [6.644, 5.122, 7.32], [0.252, 3.848, 5.82], [9.777, 5.136, 6.059], [2.978, 1.38, 11.18], [2.044, 3.812, 12.977], [8.309, 4.967, 5.337], [0.156, 7.326, 16.67], [5.5, 8.544, 21.852], [5.502, 5.825, 21.668], [2.004, 7.08, 23.25], [2.003, 5.826, 21.668], [6.587, 3.766, 15.622], [9.004, 5.84, 19.532], [5.498, 1.824, 23.241], [7.243, 10.013, 20.015], [3.748, 0.531, 23.606], [1.682, 10.1, 17.647], [7.249, 9.662, 22.138], [0.251, 4.417, 22.156], [1.998, 3.299, 21.859], [2.87, 1.375, 16.391], [7.247, 2.972, 23.676], [8.997, 1.824, 23.244], [9.0, 3.303, 21.863], [0.548, 1.926, 19.872], [6.838, 1.83, 14.748], [8.14, 7.3, 15.042], [7.249, 8.226, 23.672], [1.994, 0.576, 21.655], [9.004, 5.831, 21.674], [8.997, 0.577, 21.655], [2.002, 8.546, 21.852], [1.533, 4.816, 17.917], [0.248, 2.971, 23.677], [5.498, 0.574, 21.654], [2.384, 7.435, 14.828], [3.75, 4.414, 22.148], [1.95, 0.477, 19.471], [9.974, 9.829, 15.711], [5.621, 5.586, 19.577], [3.752, 8.228, 23.671], [1.849, 6.041, 19.473], [6.911, 8.558, 18.7], [8.994, 1.256, 19.624], [5.335, 7.211, 18.446], [3.696, 5.089, 19.972], [5.501, 7.078, 23.251], [9.239, 3.073, 18.64], [3.736, 10.042, 20.075], [6.993, 10.3, 15.326], [7.247, 0.53, 23.611], [3.754, 5.783, 23.623], [3.581, 1.54, 18.458], [5.613, 4.213, 18.043], [8.42, 2.26, 16.184], [3.751, 9.663, 22.134], [0.01, 7.18, 19.293], [0.244, 4.712, 20.063], [7.251, 5.783, 23.628], [0.064, 5.114, 15.338], [9.001, 8.549, 21.86], [0.334, 9.756, 19.956], [0.044, 8.911, 17.944], [5.501, 3.298, 21.856], [0.258, 5.784, 23.631], [1.997, 1.824, 23.243], [2.484, 7.318, 18.04], [5.278, 0.782, 19.4], [7.543, 3.474, 17.637], [5.568, 9.954, 17.959], [0.252, 9.665, 22.136], [0.246, 0.53, 23.611], [9.003, 7.081, 23.256], [1.62, 6.069, 16.056], [7.25, 4.417, 22.153], [8.425, 8.511, 17.522], [3.748, 2.972, 23.672], [0.255, 8.227, 23.67], [5.155, 1.6, 16.192], [3.519, 10.306, 15.284], [7.387, 7.028, 19.864], [7.322, 4.508, 19.997], [5.283, 10.15, 16.094], [1.166, 1.705, 14.835], [10.118, 1.241, 16.189], [7.014, 1.902, 18.983], [0.591, 3.35, 18.617], [3.092, 3.2, 15.669], [9.236, 6.214, 15.952], [1.074, 2.105, 17.288], [9.474, 0.321, 18.013], [4.96, 8.3, 15.848], [3.687, 8.59, 14.398], [3.794, 5.724, 16.302], [4.767, 8.846, 12.963], [8.467, 5.366, 17.557], [4.08, 7.357, 17.118], [8.323, 8.992, 15.572], [4.732, 4.006, 16.241]]}, "structure_after_r2SCAN": {"cell_angstrom": [10.5, 10.5, 29.0], "elements": "Si O O Si O O O O O O O O O O Si O O O O Si O Si O Si O O O Si O O Si O Si Si O O O O O Si O O Si Si Si Si Si O O O O O O Si Si O O O Si Si Si Si O O O O O O Si Si O O O O O Hf O O Hf Hf O O O Hf Hf O Hf O Hf O O Hf O O O O O O O O O O Hf Hf O Hf O Hf Hf Hf O O Hf O O O O O O O O Hf O O O O O O Hf O O Hf O Hf Hf O Hf O Hf Hf Hf O O O O O O O Ga O Sn O Ga O Ga O O O Ga O O O Ga Ga Sn", "tags": "011000001100101101111111010100100110011011101011111001101100001100000110122221121212221222111222221221211121111121112211121121211222111122212122111111111111111111111", "positions_angstrom": [[5.218, 5.362, 8.088], [1.236, 6.112, 11.777], [8.038, 3.816, 9.392], [4.324, 3.213, 6.199], [1.137, 1.319, 6.015], [6.629, 0.207, 6.217], [0.399, 10.289, 8.169], [4.559, 6.758, 7.529], [2.357, 4.421, 10.129], [2.642, 1.272, 12.665], [2.836, 3.386, 5.557], [2.194, 7.564, 6.745], [0.826, 8.069, 9.999], [7.838, 1.337, 8.334], [1.538, 3.211, 9.425], [9.607, 5.967, 10.141], [4.456, 1.588, 6.328], [9.099, 9.302, 9.927], [6.165, 6.909, 11.84], [9.482, 1.459, 12.163], [5.369, 5.519, 9.664], [4.492, 9.735, 9.495], [3.734, 0.063, 10.628], [5.697, 2.763, 11.736], [0.028, 6.51, 5.596], [9.735, 10.362, 12.335], [10.154, 7.907, 7.75], [0.12, 6.94, 10.97], [5.563, 3.87, 5.323], [4.366, 4.037, 7.622], [1.672, 2.443, 13.231], [4.326, 9.26, 6.376], [7.028, 4.199, 6.025], [9.387, 4.702, 9.16], [9.689, 7.768, 12.003], [3.38, 8.829, 8.741], [7.637, 2.713, 6.233], [5.585, 8.833, 10.242], [4.203, 2.644, 11.129], [1.472, 2.885, 6.293], [3.846, 5.73, 11.829], [7.435, 9.199, 12.041], [5.983, 8.521, 11.788], [0.607, 7.782, 6.427], [2.414, 5.015, 11.646], [0.201, 0.11, 6.548], [8.968, 9.149, 11.565], [6.107, 4.327, 11.844], [0.275, 2.352, 12.475], [8.453, 1.979, 13.277], [5.769, 2.216, 13.25], [1.792, 2.91, 7.885], [9.182, 0.542, 6.236], [5.367, 5.641, 11.272], [7.883, 2.212, 9.695], [9.522, 5.233, 7.646], [6.571, 1.998, 10.613], [1.884, 1.852, 10.213], [10.381, 8.952, 8.982], [7.81, 1.194, 6.733], [5.103, 0.162, 6.769], [3.623, 8.076, 7.315], [10.502, 3.608, 9.525], [9.081, 1.671, 10.626], [5.194, 0.178, 8.377], [0.514, 9.245, 5.712], [6.644, 5.122, 7.32], [0.252, 3.848, 5.82], [9.777, 5.136, 6.059], [3.138, 1.435, 11.133], [2.241, 3.915, 12.844], [8.309, 4.967, 5.337], [0.545, 7.838, 16.58], [5.909, 9.195, 21.723], [5.911, 6.476, 21.539], [2.413, 7.731, 23.12], [2.412, 6.477, 21.539], [6.91, 4.253, 15.498], [9.398, 6.476, 19.401], [5.907, 2.475, 23.112], [7.662, 10.647, 19.884], [4.158, 1.182, 23.477], [2.066, 10.681, 17.512], [7.658, 10.313, 22.009], [0.66, 5.068, 22.026], [2.407, 3.95, 21.73], [3.202, 1.874, 16.291], [7.656, 3.622, 23.546], [9.406, 2.475, 23.115], [9.409, 3.954, 21.734], [0.895, 2.515, 19.786], [7.142, 2.294, 14.669], [8.518, 7.835, 14.936], [7.658, 8.877, 23.542], [2.403, 1.227, 21.525], [9.413, 6.482, 21.545], [9.406, 1.228, 21.526], [2.411, 9.197, 21.722], [1.938, 5.354, 17.821], [0.657, 3.622, 23.548], [5.908, 1.224, 21.525], [2.682, 7.933, 14.748], [4.159, 5.065, 22.019], [2.31, 1.088, 19.36], [10.328, 10.351, 15.654], [6.03, 6.167, 19.444], [4.161, 8.879, 23.541], [2.261, 6.616, 19.345], [7.3, 9.154, 18.609], [9.321, 1.855, 19.504], [5.763, 7.762, 18.291], [4.108, 5.677, 19.858], [5.91, 7.729, 23.121], [9.612, 3.631, 18.478], [4.119, 10.667, 19.955], [7.351, 10.811, 15.315], [7.656, 1.181, 23.482], [4.163, 6.434, 23.494], [3.926, 2.156, 18.36], [6.0, 4.788, 17.918], [8.801, 2.808, 16.018], [4.16, 10.314, 22.005], [0.436, 7.771, 19.181], [0.618, 5.312, 19.932], [7.66, 6.434, 23.499], [0.426, 5.609, 15.238], [9.41, 9.2, 21.731], [0.766, 10.327, 19.835], [0.448, 9.457, 17.813], [5.91, 3.949, 21.727], [0.667, 6.435, 23.502], [2.406, 2.475, 23.113], [2.913, 7.835, 17.909], [5.635, 1.394, 19.235], [7.93, 4.06, 17.469], [5.91, 10.497, 17.866], [0.661, 10.316, 22.007], [0.655, 1.18, 23.482], [9.412, 7.732, 23.127], [1.993, 6.545, 15.949], [7.659, 5.068, 22.024], [8.811, 9.051, 17.446], [4.157, 3.623, 23.542], [0.664, 8.878, 23.541], [5.483, 2.106, 16.16], [3.872, 10.809, 15.189], [7.778, 7.639, 19.772], [7.74, 5.119, 19.876], [5.612, 10.639, 16.0], [1.505, 2.053, 14.809], [10.465, 1.759, 16.155], [7.375, 2.506, 18.824], [0.957, 3.922, 18.516], [3.402, 3.708, 15.575], [9.631, 6.754, 15.824], [1.427, 2.657, 17.208], [9.842, 0.87, 17.937], [5.317, 8.804, 15.698], [3.96, 9.095, 14.322], [4.175, 6.205, 16.155], [4.902, 9.088, 12.811], [8.848, 5.942, 17.441], [4.497, 7.824, 16.966], [8.689, 9.514, 15.483], [5.063, 4.462, 16.152]]}, "run_times": ["melt and quench of 2 cells with the learned potential PET-MAD, 64 runs (165 atoms): 4,170 to 7,216 s each on 4 vCPUs (AMD EPYC).", "r²SCAN relaxation, 128 runs (165 atoms): 129 to 1,462 s each on 16 vCPUs (AMD EPYC, Intel Xeon).", "HSE06 single point, 4 runs (165 atoms): 573 to 1,313 s each on 16 vCPUs (AMD EPYC, Intel Xeon)."]}